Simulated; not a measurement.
{"formula": "ScSnNbO6", "space_group": "P4_2nm", "property": "lattice thermal conductivity", "of": {"temperature_K": 600}, "method": {"name": "the phonons' Boltzmann equation with three-phonon, four-phonon and isotope scattering, and wave-like tunnelling between branches, on forces from r²SCAN", "program": "The DFT code, phono3py 4.13 and FourPhonon 1.3, with our own scripts for the force constants", "known_error": "In our test of r²SCAN near 300 K on 7 crystals with such strongly damped phonons, it was typically a factor of 1.4 from the measured value, and mostly too low."}, "notes": ["The crystal is taken as perfectly ordered, and any mixing of its elements on one kind of site, as in a solid solution, would usually lower the conductivity, and greatly if their masses differ widely.", "The conductivity is a mean over directions, for the perfect lattice as it is at 0 K, whether or not that survives to this temperature.", "The force constants were fitted to the forces in 78 randomly displaced supercells, with Born charges found by perturbation theory with r²SCAN.", "The strongest bonds set the cubic forces' share, which says little of a loosely held atom.", "The carriers' medians are weighted by the heat that each mode carries, and that of the free path needn't be the product of the other two. These medians follow whichever modes still carry the heat, so more scattering can raise them.", "Branches are counted from the lowest at each wavevector.", "The phonons' mesh has 405 wavevectors, and a listed mode's share of the heat is that of all its equivalent wavevectors together. The modes nearest Γ also stand for the longer waves that the mesh misses, so their shares, and those of the lowest frequencies, depend on the mesh.", "Tunnelling between branches is in the conductivity, and is left out of the shares of the heat and of the medians.", "Wavevectors q are in the reciprocal axes of the conventional cell.", "The values leave out spin–orbit coupling.", "The remaining notes are on the crystal's structure and ground state.", "The gap in r²SCAN is typically 20 to 30% too narrow, by our tests."], "caution": "Some of these results are doubtful; see the notes after them.", "structure": {"cell": {"a": 4.772, "c": 9.456}, "sites": [["Sc", "2a", 0, 0, 0], ["Sn", "2a", 0, 0, 0.3318], ["Nb", "2a", 0, 0, 0.668], ["O", "4c", 0.1896, 0.1896, 0.5033], ["O", "4c", 0.1944, 0.1944, 0.8227], ["O", "4c", 0.2032, 0.2032, 0.1692]], "relaxed_in": "r²SCAN", "starting_structure": "a calculated one from the Alexandria database"}, "values": {"conductivity_W_per_m_K": 5.8, "isotopically_pure_conductivity_W_per_m_K": 5.8, "conductivity_in_100_nm_grains_W_per_m_K": 4.5, "conductivity_by_axis_within_one_100_nm_grain_W_per_m_K": {"a": 4.6, "b": 4.6, "c": 4.3}, "frequency_below_which_heat_is_carried_in_100_nm_grains_cm-1": {"50%": 99, "90%": 253}, "percent_of_heat_by_the_lowest_three_branches_in_100_nm_grains": 54, "lattice_thermal_diffusivity_mm2_per_s": 1.8, "isochoric_heat_capacity_MJ_per_m3_K": 3.2, "heat_carriers": {"median_free_path_nm": 16, "median_speed_km_per_s": 3.9, "median_lifetime_ps": 3.9, "percent_of_heat_capacity_that_carries_half_the_heat": 0.85}, "frequency_below_which_heat_is_carried_cm-1": {"50%": 81, "90%": 222}, "percent_of_heat_by_frequency_cm-1": {"0 to 50": 21, "50 to 100": 40, "100 to 150": 20, "150 to 200": 7, "200 to 250": 5, "250 to 300": 3, "over 300": 5}, "percent_of_heat_by_branch": {"1": 30, "2": 17, "3": 18, "4": 5, "5": 4, "6": 4, "7 to 54": 23}, "modes_that_carry_the_most_heat": [{"branch": 3, "at": "q = (0, 0, 1/5)", "equivalent_wavevectors": 2, "frequency_cm-1": 63, "speed_km_per_s": 8.8, "lifetime_ps": 18, "percent_of_heat": 4.6}, {"branch": 1, "at": "q = (1/9, 0, 1/5)", "equivalent_wavevectors": 8, "frequency_cm-1": 42, "speed_km_per_s": 3.9, "lifetime_ps": 24, "percent_of_heat": 4.5}, {"branch": 3, "at": "q = (1/9, 0, 0)", "equivalent_wavevectors": 4, "frequency_cm-1": 53, "speed_km_per_s": 6.7, "lifetime_ps": 12, "percent_of_heat": 4.2}, {"branch": 1, "at": "q = (1/9, 0, 0)", "equivalent_wavevectors": 4, "frequency_cm-1": 31, "speed_km_per_s": 3.9, "lifetime_ps": 35, "percent_of_heat": 4.1}, {"branch": 3, "at": "q = (1/9, 0, 1/5)", "equivalent_wavevectors": 8, "frequency_cm-1": 81, "speed_km_per_s": 7.1, "lifetime_ps": 5.2, "percent_of_heat": 3.2}, {"branch": 2, "at": "q = (1/9, 0, 1/5)", "equivalent_wavevectors": 8, "frequency_cm-1": 54, "speed_km_per_s": 5.1, "lifetime_ps": 7.9, "percent_of_heat": 2.5}, {"branch": 1, "at": "q = (1/9, 1/9, 1/5)", "equivalent_wavevectors": 8, "frequency_cm-1": 41, "speed_km_per_s": 3.1, "lifetime_ps": 22, "percent_of_heat": 2.4}, {"branch": 1, "at": "q = (2/9, 1/9, 1/5)", "equivalent_wavevectors": 16, "frequency_cm-1": 64, "speed_km_per_s": 4.1, "lifetime_ps": 7.6, "percent_of_heat": 2.4}], "heat_capacity_weighted_anharmonic_linewidth_percent_of_frequency": 4.4, "cubic_forces_at_classical_thermal_displacements_percent_of_harmonic": 20, "four_phonon_percent_of_heat_carrying_phonons_scattering": 9, "tunnelling_percent_of_conductivity": 16}, "ground_state": {"method": "r²SCAN", "program": "dft", "energy_above_hull_meV_per_atom": 47, "magnetic_order": "none"}, "notes_on_the_results": {"notes": ["The conductivity is the same in every direction, to within 0.1%.", "The conductivity would be 9% higher without four-phonon scattering, and 1% higher in the relaxation-time approximation.", "Our own correction for the longest sound waves, which phono3py's mesh samples poorly, gives 12% of the conductivity.", "The grains' walls are taken to scatter every phonon. The conductivity in grains includes 0.92 W/(m K) of tunnelling, which was calculated again with the walls' scattering added to the modes' widths. The values by axis within one grain include tunnelling.", "Tunnelling isn't calculated again for the mean values without four-phonon scattering and with one isotope of each element, but is held at 0.92 W/(m K).", "By the fitted force constants, the lowest optical mode at Γ is 86 cm⁻¹, moving the atoms mostly perpendicular to c, with 52% of its kinetic energy on Nb and 38% on Sn; and the lowest mode of the waves that double the cell, at Z, is 61 cm⁻¹, moving the atoms mostly perpendicular to c, with 38% of its kinetic energy on Sn, 35% on Nb, 17% on O and 10% on Sc. A mode can be low because its atoms are heavy, so these shares needn't show which atom is held most loosely.", "At 600 K its phonons are strongly damped. Heat then also shifts their frequencies, which is left out, and can change the value by a third or more.", "A separate calculation of its harmonic spectrum, by frozen waves, found no imaginary mode at its own wavevectors."]}, "run_times": {"this_property": ["Drawing of randomly displaced supercells: 2 s on 4 vCPUs (AMD EPYC).", "r²SCAN single point, 74 runs: from 7 s (72 atoms, 6 k-points) to 24 s (90 atoms, 2×2×2 k-mesh) on 16 vCPUs (AMD EPYC), summing to 16 min.", "r²SCAN single point, 8 runs: from 15 s (54 atoms, 6 k-points) to 21 s (72 atoms, 4 k-points) on 4 vCPUs (AMD EPYC), summing to 2.4 min.", "r²SCAN DFPT permittivity and Born charges with their ground state (18 atoms, 64 k-points, further k-points of its own for the field's response): 15 s on 16 vCPUs (AMD EPYC).", "phono3py and FourPhonon, phonon Boltzmann transport with three-phonon scattering and randomly sampled four-phonon processes, after a fit of force constants to given forces (18 atoms, 405 three-phonon q-points): 2.9 min on 16 vCPUs (AMD EPYC).", "Together these used 5.3 vCPU-hours."]}}